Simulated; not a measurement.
{"formula": "Ba2PrRuO6", "space_group": "Fm-3m", "property": "altermagnetism and spin splitting", "method": {"name": "r²SCAN", "program": "our DFT code", "known_error": "Its classing of a given order agreed with a second analysis for all 137 antiferromagnets in our tests, so it is as sure as the calculated order and structure."}, "notes": ["These values belong to the calculated collinear order, which may well not be the real one, and another order would have others.", "The class leaves out the moments of the 4f electrons that are held in the core, and so holds only while those have no order of their own.", "The remaining notes are on the crystal's structure and ground state.", "Pr is calculated as trivalent, with its 4f electrons held in the core, so their moment and levels are left out. Its PAW file is pslibrary's, regenerated with an added f projector that was set by agreement with VASP.", "Pr's filled 4f level can really lie above the anions' bands, and narrow the gap greatly.", "r²SCAN can choose the wrong magnetic order, or give one to a crystal that really has none."], "caution": "The crystal's structure or ground state is in some doubt; see the notes after the results.", "structure": {"cell": {"a": 8.554}, "sites": [["Ba", "8c", 0.25, 0.25, 0.25], ["Pr", "4a", 0, 0, 0], ["Ru", "4b", 0.5, 0.5, 0.5], ["O", "24e", 0.2719, 0, 0]], "relaxed_in": "r²SCAN", "starting_structure": "a calculated one from the Materials Project"}, "values": {"is_altermagnet_without_4f_moments": false, "largest_spin_moment_within_a_sphere_without_4f_moments_μB": 1.59}, "ground_state": {"method": "r²SCAN", "program": "our DFT code", "energy_above_hull_meV_per_atom": 0, "magnetic_order_without_4f_moments": "antiferromagnetic"}, "notes_on_the_results": {"notes": ["In the calculated order, spins are opposed in 2/3 of the Ru–Ru pairs at 6.05 Å and in none at 8.55 Å. The real crystal's pattern can be another.", "It isn't an altermagnet, since a translation takes one spin's atoms to the other's, which makes the two spins' bands the same at every k-point. None of the orders that were searched is one.", "The remaining notes are on the crystal's structure and ground state.", "Without a U, the gap in r²SCAN of a compound with moments on an open d shell can be several times too narrow.", "The ground state leaves out spin–orbit coupling, which is strong on Ru, and can change or remove the moments, and with them the order and any gap."]}}